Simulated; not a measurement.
{"formula": "LaYAuGa", "space_group": "F-43m", "property": "Bader charges", "method": {"name": "r²SCAN, with Bader's analysis of the density", "program": "our DFT code", "known_error": "In our tests on over 100 crystals, our DFT code's and VASP's mean charges of an element differed by 0.01 e in the median, and by about 0.3 e at most, in perchlorates, where our DFT code's match a calculation with all the electrons."}, "notes": ["A Bader charge is not an oxidation state: in a salt it's usually smaller, and in an alloy it also counts how the atoms share the space.", "Our own script averages the atoms' charges, and gives any maximum of the density on a bond between two like atoms of a non-metal or metalloid to those atoms.", "Electrons between the atoms, as in an electride, count as an atom's unless the density has a maximum there.", "The values leave out spin–orbit coupling."], "values": {"mean_charges_e": {"La": 1.4, "Y": 1.64, "Au": -1.62, "Ga": -1.42}, "mean_basin_volumes_Å3": {"La": 22.8, "Y": 17.4, "Au": 31.7, "Ga": 29.4}}, "structure": {"cell": {"a": 7.398}, "sites": [["La", "4a", 0, 0, 0], ["Y", "4b", 0.5, 0.5, 0.5], ["Au", "4c", 0.25, 0.25, 0.25], ["Ga", "4d", 0.75, 0.75, 0.75]], "relaxed_in": "r²SCAN", "starting_structure": "a calculated one from the Alexandria database"}, "ground_state": {"method": "r²SCAN", "program": "our DFT code", "energy_above_hull_meV_per_atom": 115, "magnetic_order": "none"}, "run_times": {"this_property": ["Our DFT code, r²SCAN single point with Bader charges (4 atoms, 13×13×13 k-mesh): 18 s on 4 vCPUs (Intel Xeon)."]}}